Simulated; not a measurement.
{"formula": "BaMgSnSb2", "space_group": "Cmc2_1", "property": "lattice thermal conductivity", "of": {"temperature_K": 600}, "method": {"name": "the phonons' Boltzmann equation with three-phonon, four-phonon and isotope scattering but none by electrons, and wave-like tunnelling between branches, on forces from r²SCAN+rVV10", "program": "The DFT code, phono3py 4.13 and FourPhonon 1.3, with our own scripts for the force constants", "known_error": "In our tests near 300 K, some in PBEsol, crystals that were too anharmonic for this method or had imaginary modes came out at 0.3 to 4 times the measured value."}, "notes": ["The crystal is taken as perfectly ordered, and any mixing of its elements on one kind of site, as in a solid solution, would usually lower the conductivity, and greatly if their masses differ widely.", "An element's sites are numbered in the order in which the structure lists them.", "The supercells' electrons are smeared by 0.2 eV, which weakens any anomaly that comes from the Fermi surface.", "Wavevectors q are in the reciprocal axes of the conventional cell. After ≡ comes the shortest equivalent one.", "The values leave out spin–orbit coupling."], "caution": "Some of these results are doubtful; see the notes after them.", "values": {"conductivity_W_per_m_K": null}, "structure": {"cell": {"a": 4.845, "b": 18.042, "c": 7.518}, "sites": [["Ba", "4a", 0, 0.186, 0], ["Mg", "4a", 0, 0.4005, 0.1082], ["Sn", "4a", 0, 0.0266, 0.3012], ["Sb", "4a", 0, 0.1722, 0.5026], ["Sb", "4a", 0, 0.4515, 0.4742]], "relaxed_in": "r²SCAN+rVV10", "starting_structure": "a calculated one from the Open Quantum Materials Database"}, "ground_state": {"method": "r²SCAN+rVV10", "program": "dft", "energy_above_hull_meV_per_atom": 78, "magnetic_order": "none"}, "notes_on_the_results": {"notes": ["The conductivity isn't settled, since in displacements as large as thermal motion's at 600 K the cubic forces are 33.4% of the harmonic ones, and we trust force constants of the lattice at rest only up to 30%. Its phonons' widths are on average 5.2% of their frequencies. The fitted force constants give no imaginary phonon.", "The solution itself came to 0.64 W/(m K), as a mean over directions. That and the figures below may be far off, and count as no values. In our tests, crystals that were too anharmonic mostly came out at 0.4 to 0.9 times their measured conductivities, but CuI at 4 times. The force constants were fitted to the forces in 142 randomly displaced supercells, without the long-range forces of Born charges, which need a gap.", "By direction, the solution came to 0.81 W/(m K) along a, 0.66 along b and 0.45 along c.", "In r²SCAN+rVV10 the crystal has no gap, or one of under 0.1 eV. Heat that electrons carry, which is most of a good metal's, is left out, and so is their scattering of phonons. In our test, InAs, InSb and black phosphorus, whose calculated gaps are under 0.1 eV, came within 13% of their measured conductivities. Cu, TiC and θ-TaN came within 15% of the lattice's part in published calculations that have that scattering, but W was 4 times as high. Al was about 2 to 3.5 times as high as published even without it. TiN, HfN, TaC and NbC, which were checked for their high values, were 4 to 9 times as high as published lattice parts.", "The heat capacity is 1.25 MJ/(m³ K). In displacements as large as classical thermal motion's, the cubic forces are 33% of the harmonic ones. The strongest bonds set that figure, which says little of a loosely held atom. Over all the modes, most of which carry little heat, the phonons' widths are on average 5.2% of their frequencies, and would be 3.3% without four-phonon scattering. Four-phonon collisions make 15% of the scattering of those that carry the heat.", "Half of the heat is carried by phonons below 31 cm⁻¹, and nine tenths below 75, in a spectrum that reaches 250 and whose widest gap runs from 129 to 205. Half is carried by free paths of over 11 nm, in modes that hold 0.87% of the heat capacity. Half is carried by phonons that are faster than 1.6 km/s, and half by those that live longer than 5.5 ps. These medians follow whichever modes still carry the heat, so more scattering can raise them.", "By frequency, in steps of 10 cm⁻¹ from zero, the shares of the heat are 6, 19, 22, 19, 12, 7, 3, 4, 2 and 3%, with 3% above 100. By branch, counted from the lowest at each wavevector, the first 6 carry 23, 25, 26, 5, 4 and 2%, and the other 24 together 15%.", "These are the 8 modes with the largest shares of the heat on this mesh of 810 wavevectors, each with its number of equivalent wavevectors, its frequency, speed and lifetime, and their joint share: branch 3 at q = (0, 1/3, 0), ×2, 21 cm⁻¹, 3.4 km/s, 20 ps, 3.2%; branch 3 at q = (0, 1/3, 1/9), ×4, 24 cm⁻¹, 3.1 km/s, 14 ps, 2.9%; branch 3 at q = (1/15, 1/3, 1/9), ×8, 32 cm⁻¹, 3.5 km/s, 6.2 ps, 2.7%; branch 3 at q = (1/15, 0, 0), ×2, 17 cm⁻¹, 3.6 km/s, 20 ps, 2.4%; branch 2 at q = (1/15, 1/3, 0), ×4, 14 cm⁻¹, 1.9 km/s, 30 ps, 2.3%; branch 3 at q = (1/15, 1/3, 0), ×4, 30 cm⁻¹, 3.7 km/s, 7.2 ps, 2.1%; branch 3 at q = (1/15, 0, 1/9), ×4, 22 cm⁻¹, 3.3 km/s, 10 ps, 2.0%; branch 1 at q = (0, 1/3, 0), ×2, 10 cm⁻¹, 1.6 km/s, 55 ps, 1.9%. The modes nearest Γ also stand for the longer waves that the mesh misses, so their shares, and those of the lowest frequencies, depend on the mesh.", "It would be 16% higher without four-phonon scattering, the same with one isotope of each element, and the same by relaxation times, which treat every collision as resisting the flow. Tunnelling between modes gives 21% of it, or 0.14 W/(m K), which is left out of the shares of the heat above. Our own correction for the longest sound waves, which phono3py's mesh samples poorly, gives 11% of the conductivity. In grains of 100 nm, whose walls scatter every phonon, it is 0.55 W/(m K), or 86% as much. That includes 0.14 W/(m K) of tunnelling, which was calculated again with the walls' scattering added to the modes' widths. Of the heat in those grains, tunnelling aside, half is carried below 33 cm⁻¹ and nine tenths below 79, and the lowest three branches carry 70%. With tunnelling, the conductivity within such a grain is 0.72 W/(m K) along a, 0.55 along b and 0.39 along c. Tunnelling isn't calculated again for the mean values without four-phonon scattering and with one isotope of each element, but is held at 0.14 W/(m K).", "By the fitted force constants, the lowest optical mode at Γ is 45 cm⁻¹, moving the atoms mostly along b, with 54% of its kinetic energy on Sb (28% on Sb2 and 26% on Sb1), 26% on Sn and 17% on Ba; and the lowest mode of the waves that double the cell, at the zone-boundary point q = (1, 0, 0) ≡ (0, 1, 0), is 24 cm⁻¹, moving the atoms mostly along c, with 55% of its kinetic energy on Sb (37% on Sb2 and 18% on Sb1), 28% on Sn and 10% on Ba. Under 40 cm⁻¹ the fit can be off by tens of cm⁻¹, and can hide a weak instability. A mode can be low because its atoms are heavy, so these shares needn't show which atom is held most loosely.", "At 600 K its phonons are strongly damped. Heat then also shifts their frequencies, which is left out, and can change the value by a third or more.", "A separate calculation of its harmonic spectrum, by frozen waves, found no imaginary mode at its own wavevectors."]}, "run_times": {"this_property": ["Drawing of randomly displaced supercells: 2 s on 4 vCPUs (Intel Xeon).", "r²SCAN+rVV10 single point, 146 runs: from 10 s (30 atoms, 18 k-points) to 63 s (50 atoms, 18 k-points) on 16 vCPUs, summing to 61 min.", "phono3py and FourPhonon, phonon Boltzmann transport with three-phonon scattering and randomly sampled four-phonon processes, after a fit of force constants to given forces (10 atoms, 810 three-phonon q-points): 3.4 min on 16 vCPUs (Intel Xeon).", "Together these used 17 vCPU-hours."]}}